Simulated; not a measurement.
{"formula": "La2Ag5Zn12", "space_group": "R-3m", "property": "optical response and colour of a metal", "method": {"name": "r²SCAN", "program": "dft", "known_error": "In our tests on 21 metals, its reflectance near 633 nm missed the measured one by 4 percentage points in the median, but by 19 to 28 in copper, TiN and AuAl₂, and in an earlier test by 38 in VN."}, "notes": ["The spectrum is that of independent particles, without local fields or spin–orbit coupling. The free electrons' damping isn't calculated, but taken as 0.1 eV. The transitions between bands are smeared by 0.1 eV, and their lifetimes, which would smooth peaks and dips, are left out.", "A reflectance is a flat surface's at normal incidence, and the colour is that of its mirror reflection in daylight. They and ε are means over polarisations. The film is free-standing and has that mean ε, and the sunlight is AM1.5G. The sphere is far smaller than the wavelength, and a value for a range is a mean over photon energy.", "r²SCAN puts the filled d bands of Ag too high, so any transitions from them begin too low, in a true metal by some tenths of an eV. r²SCAN misplaces the f levels of La, so the transitions from or to them are unreliable.", "The lowest plasmon is taken as the first energy at which ε₁ rises through zero with an ε₂ under 2, or under 5 if that zero is sharp. The strongest peak of energy loss can lie far higher. Over 8 eV ε₁ often grazes zero, so the plasmon can be many eV wide, and another zero could have counted. Its energy hasn't been tested against measurement."], "values": {"unscreened_plasma_energy_of_free_electrons_eV": 4.12, "least_unscreened_plasma_energy_over_polarisations_eV": 3.97, "polarisation_of_plasmon_and_onset": "none, as they are those of the mean ε", "lowest_plasmon_eV": 11.19, "interband_onset_eV": null, "reflectance_percent": {"450 nm": 62, "550 nm": 67, "633 nm": 65, "650 nm": 65}, "permittivity_at_633_nm": {"ε1": -10, "ε2": 20}, "interband_ε2": {"0.5 eV": 133, "0.75 eV": 91, "1 eV": 55, "1.25 eV": 32, "1.5 eV": 21, "2 eV": 20, "3 eV": 7.6, "5 eV": 5.2}, "plasmonic_quality_−ε1/ε2_at_633_nm": 0.51, "colour_CIELAB": {"L*": 85, "a*": -4, "b*": 4, "C*": 5}, "sunlight_absorbed_by_an_opaque_piece_percent": 29, "daylight_through_a_10_nm_film_percent": 23, "width_of_hyperbolic_range_eV": 0.0, "absorption_of_a_small_sphere_in_water_um2_per_um3": {"400 to 700 nm": 20, "700 to 1350 nm": 3.8}, "mean_interband_ε2_from_800_to_2500_nm": 61}, "structure": {"cell": {"a": 9.233, "c": 13.471}, "sites": [["La", "6c", 0, 0, 0.3417], ["Ag", "6c", 0, 0, 0.1022], ["Ag", "9d", 0.5, 0, 0.5], ["Zn", "18f", 0.2937, 0, 0], ["Zn", "18h", 0.1615, 0.8385, 0.4903]], "relaxed_in": "r²SCAN", "starting_structure": "a calculated one from the Alexandria database"}, "ground_state": {"method": "r²SCAN", "program": "dft", "energy_above_hull_meV_per_atom": 25, "magnetic_order": "none"}, "notes_on_the_results": {"notes": ["The free electrons' plasma energy is 4.12 eV (4.0 across c and 4.4 along c). With the transitions between bands, the lowest plasmon lies at 11.19 eV, where the mean ε₁ rises through zero and ε₂, with the free electrons' part, is 1.1.", "Up to 8 eV, the mean ε₂ of the transitions between bands has a local peak of 11 at 3.9 eV. It is already over 1 at 0.3 eV, the lowest energy that is looked at, so no onset is given. A clear window, in which it stays under 1 just above the plasmon, is looked for only where the plasmon lies under 5 eV.", "Between 0.5 and 5 eV, a small sphere of it in water absorbs with its most prominent peak at 3.04 eV, where its cross-section for each volume is 42 μm² per μm³ and ε is −4.1 + 7.5i for the polarisation that absorbs most. By 5 eV that cross-section has risen further, to 98. The sphere's plasmon needs ε₁ near −3.5 and a small ε₂."]}, "run_times": {"this_property": ["r²SCAN single point with independent-particle optics (19 atoms, 200 k-points, 255 bands, k·p interpolation between the k-points): 3.5 min on 4 vCPUs (Intel Xeon)."]}}